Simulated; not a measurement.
{"formula": "Ti2Mo2C3", "space_group": "C2/m", "property": "surface energy and work function", "of": {"face": "(0 0 1)", "termination": "Mo, with C at 0.61 Å beneath it as cut"}, "method": {"name": "r²SCAN on a slab", "program": "dft", "known_error": "In our r²SCAN tests, work functions were 0.2 eV too low on average and up to 0.7 (37 faces of 16 crystals), and five elements' mean surface energies within 21% of measurement; compounds' are untested."}, "notes": ["The surface stress is rough: in our test on one face of a metal, it went from 0.8 to 1.9 N/m with the mesh and the thickness.", "The slab is bare and stoichiometric. A learned potential (PET-OMat) chose its cut and starting positions, from which r²SCAN relaxed it. A reconstruction may have been missed, and no other thickness was tried."], "structure": {"cell": {"a": 10.071, "b": 3.045, "c": 5.271, "beta": 101.48}, "sites": [["Ti", "4i", 0.3749, 0, 0.1232], ["Mo", "4i", 0.1329, 0, 0.363], ["C", "2a", 0, 0, 0], ["C", "4i", 0.2501, 0, 0.7542]], "relaxed_in": "r²SCAN", "starting_structure": "a calculated one, made by putting other elements into a structure from the Materials Project or the Crystallography Open Database and relaxing it with the learned potential PET-OMat", "slab": {"atoms": 21, "thickness_A": 15.5, "surface_cell": {"a": 3.05, "b": 5.26, "gamma": 73.2}}}, "values": {"surface_energy_J_per_m2": 2.58, "work_function_eV": 3.75, "tensile_surface_stress_averaged_over_directions_N_per_m": 0.8, "outer_atoms_move_out_from_slab_middle_A": {"Mo": -0.13}}, "ground_state": {"method": "r²SCAN", "program": "dft", "energy_above_hull_meV_per_atom": 35, "magnetic_order": "none"}, "notes_on_the_results": {"notes": ["The cut breaks 26.1 Ti–Mo (3.12 Å), 19.6 Mo–Mo (2.93 to 3.29 Å) and 13.0 Mo–C (2.16 Å) bonds per nm², for the two new faces together."]}, "run_times": {"this_property": ["The learned potential PET-OMat, first guess at the structure, which DFT may not use (7 atoms): 10 s on 4 vCPUs (AMD EPYC).", "The learned potential PET-OMat, screening and relaxations of candidate slabs, 3 runs (at most 112 atoms): from 29 s (1 face) to 2.9 min (15 faces) on 16 vCPUs (AMD EPYC), summing to 4.4 min.", "r²SCAN relaxation in a fixed cell (35 atoms, 36 k-points, cell with vacuum, 6 steps): 4 s on one H100 GPU.", "r²SCAN relaxation in a fixed cell (21 atoms, 84 k-points, cell with vacuum, 5 steps): 25 s on 16 vCPUs (AMD EPYC).", "r²SCAN single point (35 atoms, 81 k-points, cell with vacuum): 4 s on one H100 GPU.", "r²SCAN single point (7 atoms, 2,430 k-points): 19 s on 16 vCPUs (AMD EPYC).", "r²SCAN single point, 2 runs: 68 s (7 atoms, 2,574 k-points) and 78 s (21 atoms, 198 k-points, cell with vacuum) on 4 vCPUs (Intel Xeon).", "r²SCAN relaxation in a fixed cell, 2 runs (cell with vacuum): 32 s (21 atoms, 84 k-points, 6 steps) and 50 s (42 atoms, 42 k-points, 5 steps) on 16 vCPUs (AMD EPYC).", "r²SCAN single point, 4 runs: from 28 s (14 atoms, 1,386 k-points) to 58 s (42 atoms, 99 k-points, cell with vacuum) on 16 vCPUs (AMD EPYC), summing to 2.8 min.", "Together these used 2.6 vCPU-hours and 8 s of an H100.", "These runs were for 4 cuts of its faces together."]}}